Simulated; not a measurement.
{"formula": "Cs2NaCrAs2", "space_group": "Ibam", "property": "band gap", "method": {"name": "HSE06, without phonons or spin–orbit coupling", "program": "our DFT code", "known_error": "In our tests HSE06 and r²SCAN disagreed on which magnets are half-metals, as on Co₂MnSi and Co₂FeSi, and we have no test of one spin's gap against measurement."}, "notes": ["The run keeps the crystal's symmetry, so it could miss a gap that needs orbitals or charges to order.", "HSE06 exaggerates a metal's splitting of the spins, and can make a half-metal of one that really has no such gap, or no moments.", "The remaining notes are on the crystal's structure and ground state.", "r²SCAN+rVV10 can give a metal moments that are too large, or that the real one lacks, and can choose the wrong order."], "caution": "The crystal's structure or ground state is in some doubt; see the notes after the results.", "values": {"band_gap_eV": 0.0, "gap_of_one_spin_eV": 2.26}, "structure": {"cell": {"a": 6.806, "b": 16.248, "c": 6.603}, "sites": [["Cs", "8j", 0.2166, 0.178, 0], ["Na", "4a", 0, 0, 0.25], ["Cr", "4b", 0.5, 0, 0.25], ["As", "8j", 0.1966, 0.4172, 0]], "relaxed_in": "r²SCAN+rVV10", "starting_structure": "a calculated one, made by putting other elements into a structure from the Materials Project or the Crystallography Open Database and relaxing it with the learned potential PET-OMat"}, "ground_state": {"method": "r²SCAN+rVV10", "program": "our DFT code", "energy_above_hull_meV_per_atom": 0, "band_gap_eV": 0.0, "magnetic_order": "ferromagnetic", "kind_of_order_is_decided_in_this_method": false}, "repeats": [{"of": "relaxation and ground state", "report": ["VASP relaxed Cs₂NaCrAs₂ again in r²SCAN+rVV10, from our DFT code's structure but with its own starting spins, with VASP's own PAW files and energies of the elements. Our DFT code's values are in brackets.", "It has space group Ibam, with a = 6.804 Å (6.806 Å), b = 16.268 Å (16.248 Å), c = 6.590 Å (6.603 Å), and no atom shifted by more than 0.003 Å within the cell.", "Formation energy: −0.542 eV per atom (−0.540).", "Volume: 30.39 Å³ per atom (30.42).", "Gap in HSE06: 0.00 eV (0.00).", "Gap in r²SCAN+rVV10: 0.00 eV (0.00).", "Net moment: 3.00 μB per formula unit (3.00).", "Largest site moment: 3.15 μB (3.15).", "Magnetism: undecided, since the lowest states are too close to rank with confidence. One has opposed spins and no net moment, and the results here are for another, which is ferromagnetic, with a net moment of 3.00 μB per formula unit (μ₀M = 0.192 T). The moments within atomic spheres, whose radii are about 0.4 of each atom's shortest bond and so grow with it, are Cr 3.15, As −0.17 μB.", "This is the lowest state found from nine collinear starts. On the structure relaxed from parallel spins, rougher runs with fewer k-points give the states these energies in meV per Cr, by the share of Cr–Cr pairs that are opposed: parallel, 0; none at 3.29 Å, none at 6.80 Å and all at 8.82 Å, +1.6; none at 3.29 Å, all at 6.80 Å and half at 8.82 Å, +3.2; half at 3.29 Å, none at 6.80 Å and none at 8.82 Å, +92; all at 3.29 Å, all at 6.80 Å and half at 8.82 Å, +195. With the full k-points, and relaxed only where that promised a gain, the best other state lies 1.4 meV per Cr higher. The list leaves out further states, from +92 up.", "For the gap, VASP ran HSE06 on a coarse k-mesh. Its gap is corrected by the change in our DFT code's from that mesh to the ground state's, which is +0.01 eV."], "run_times": {"this_calculation": ["The learned potential PET-OMat, finite-difference Hessian to precondition DFT's relaxation, 3 runs: from 8 s (12 atoms) to 15 s (24 atoms) on 4 vCPUs (AMD EPYC), summing to 38 s.", "Our DFT code, HSE06 single point with band energies (12 atoms, 9 k-points, bands at 5 k-points, spin-polarised): 33 s on 16 vCPUs (Intel Xeon)."]}}], "notes_on_the_results": {"notes": ["It is a half-metal in HSE06: the minority spin has a gap of 2.26 eV, with the Fermi level about 1.0 eV above the gap's lower edge.", "In r²SCAN+rVV10 it is a half-metal too.", "The remaining notes are on the crystal's structure and ground state.", "The magnetic order is undecided, since the lowest states are too close to rank with confidence."]}, "run_times": {"this_property": ["Our DFT code, HSE06 single point with band energies (12 atoms, 48 k-points, bands at 10 k-points, spin-polarised): 42 s on 16 vCPUs (AMD EPYC).", "Our DFT code, HSE06 single point (12 atoms, 48 k-points, spin-polarised): 75 s on 16 vCPUs (Intel Xeon).", "Together these used 31 vCPU-minutes."]}}